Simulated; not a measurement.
{"material": "amorphous SiO₂/largely crystalline HfO₂ with an oxide layer of 50% Ba and 50% Ca", "family": "dipole layers between amorphous silica and largely crystalline hafnia", "design": {"dopant": "Ca", "codopant": "Ba", "share": 50}, "added_cations_1e14_per_cm2": {"Ba": 3.63, "Ca": 3.63}, "method": "Learned potentials made this structure. NEP89 quenched the two films, and PET-MAD relaxed them, and then, with every mass set to 25 u, melted the middle of the stack at 5000 K, held it at 3200 K for 4.5 ps, cooled it to 1400 K in 9 ps and then to 100 K, and relaxed it. r²SCAN at 500 eV (PAW, Γ point, dipole correction) then relaxed it for up to 12 steps, towards 0.12 eV/Å. Atoms tagged 0 stayed where the potentials put them, and those tagged 2 moved as one body. The undoped stacks' and crystalline oxides' values were calculated beforehand in the DFT code, with the same PAW files. A threshold shift is the vacuum step of a blank, which is the same stack with a layer of HfO₂, less this stack's.", "check_against_measurements": "This method missed its check: for six elements, differences between mean shifts were 0.32 V off, where 0.25 was allowed and predicting no change gives 0.44. That supports a large change's direction, and not its size. The other quantities are unchecked. No measured shift was compared for Ba. No measured shift was compared for Ca.", "limits": "There is no silicon channel, gate metal or fixed charge, and the layer was put at the interface by hand. The potentials have no explicit long-range electrostatics. PET-MAD's energies favour large dipoles more than r²SCAN's do, so it probably exaggerates differences between layers. The slab's free faces can set its gap. The melt's height is fixed by an assumed volume for each oxide, which the added thickness mostly repeats.", "note": "This is one small glass. Its step scatters from glass to glass by 0.6 to 1.2 V, depending on the layer, so only the mean of many is a prediction. A state's shares are as the DFT code divides it among the atoms, and another division would give other shares.", "zero_of_the_shifts": "The blank only adds HfO₂ to HfO₂, which should shift nothing, yet its vacuum step lies 0.26 ± 0.05 V from that of the stack with no layer, for an unknown cause. So the zero of these shifts is unsure by about that much, and those from the blank were mostly more negative than the measured ones.", "threshold_shift_of_all_cells_V": {"mean": -1.093, "standard_error": 0.077, "cells": 128, "mean_from_the_stack_with_no_layer": -0.828}, "r2SCAN": {"vacuum_step_hafnia_less_silica_eV": -0.523, "slab_gap_eV": 4.313, "highest_filled_state_shares": {"Si": 0.0, "O": 0.94, "Hf": 0.04, "Ca": 0.01, "Ba": 0.01}, "lowest_empty_state_shares": {"Si": 0.11, "O": 0.62, "Hf": 0.04, "Ca": 0.13, "Ba": 0.1}, "threshold_shift_V": -1.329, "largest_force_left_eV_per_angstrom": 0.116, "dopants": {"Ba": {"effective_coordination_number": 5.65, "oxygen_bond_angstrom": 2.722, "share_of_its_oxygens_on_Si": 0.68, "share_of_its_oxygens_on_Hf": 0.42}, "Ca": {"effective_coordination_number": 4.65, "oxygen_bond_angstrom": 2.32, "share_of_its_oxygens_on_Si": 0.59, "share_of_its_oxygens_on_Hf": 0.47}}, "Si_O_Si_bridges": 42, "oxygens_on_one_Si": 12, "O_O_bonds": 0}, "structure_from_the_learned_potentials": {"cell_angstrom": [10.5, 10.5, 29.0], "elements": "Si Si Si O O O O O Si O O O O O O O O O Si O Si O O O Si O O O O O Si O Si O O Si Si O Si Si Si O O O Si O O O Si O O Si O Si Si O O O O O O O O Si O O O Si Si O Si Si Hf O O Hf Hf O Hf O O O O O O Hf O Hf O Hf Hf O O Hf Hf O O O O Hf O O Hf O O O O Hf Hf Hf O Hf O O O O O Hf O O O O O Hf O Hf Hf O Hf O O O Hf O Hf O O O O O Hf O O O O O O Ca O Ba Ca O Ba O Ba O O Ca Ca Ba", "tags": "1010001100100101101101001010101101011000111101100110110100011001010110001221222122211212222212121222111211211122111121211121212211112222212111211111111111111111", "positions_angstrom": [[4.964, 8.223, 11.318], [5.356, 6.507, 5.788], [5.588, 1.526, 9.078], [4.18, 5.397, 5.627], [1.628, 4.806, 5.555], [1.114, 8.47, 7.722], [4.921, 2.426, 10.25], [2.965, 8.419, 14.11], [8.049, 5.33, 6.0], [6.78, 2.412, 8.453], [8.041, 0.224, 15.264], [6.089, 2.103, 5.936], [2.906, 4.525, 7.851], [3.371, 2.788, 12.197], [0.042, 10.028, 5.923], [9.486, 2.328, 16.226], [4.686, 7.05, 12.48], [6.75, 5.894, 5.195], [2.768, 5.567, 9.085], [6.125, 9.22, 11.882], [1.043, 8.726, 6.13], [5.398, 7.865, 9.793], [2.514, 9.02, 5.571], [9.442, 9.755, 8.256], [0.787, 1.888, 9.372], [4.476, 9.098, 7.474], [10.31, 10.172, 12.809], [7.927, 3.803, 6.508], [2.382, 1.979, 9.756], [8.487, 1.21, 6.705], [0.166, 4.786, 10.308], [3.46, 4.582, 10.228], [0.017, 8.71, 8.88], [0.171, 4.671, 11.909], [3.513, 2.834, 5.914], [3.392, 2.962, 10.61], [8.172, 1.381, 16.319], [0.571, 7.324, 5.469], [4.574, 1.642, 6.287], [4.758, 7.742, 8.308], [7.048, 10.406, 11.134], [10.443, 1.141, 10.566], [6.215, 0.186, 9.731], [8.529, 9.767, 10.909], [0.358, 5.767, 5.908], [0.387, 3.416, 9.529], [0.571, 9.195, 10.312], [5.62, 6.753, 7.371], [9.351, 6.058, 8.434], [1.32, 5.836, 9.794], [9.169, 5.119, 9.731], [4.083, 9.208, 5.893], [3.373, 8.669, 11.404], [0.733, 5.541, 13.246], [9.804, 0.37, 7.127], [9.596, 7.45, 9.162], [4.896, 7.964, 5.169], [0.142, 5.61, 7.529], [4.504, 1.344, 7.892], [6.768, 2.348, 16.27], [10.074, 6.412, 13.908], [0.369, 1.413, 7.832], [4.37, 0.25, 5.47], [3.067, 7.675, 12.716], [9.456, 5.36, 5.173], [2.005, 6.45, 12.642], [3.315, 7.041, 8.474], [10.11, 10.149, 11.239], [6.6, 3.675, 15.166], [8.207, 6.273, 7.32], [3.06, 4.377, 6.228], [7.349, 2.369, 6.917], [6.584, 7.381, 18.071], [9.948, 5.259, 23.775], [6.452, 8.066, 23.83], [8.368, 10.346, 19.734], [1.202, 9.217, 23.399], [9.95, 0.009, 23.776], [8.199, 3.966, 23.404], [4.813, 0.972, 18.151], [1.2, 7.747, 22.009], [1.198, 5.223, 21.817], [2.949, 5.259, 23.771], [3.261, 8.286, 16.727], [5.19, 8.698, 18.882], [2.95, 1.384, 22.301], [9.865, 1.221, 20.047], [8.202, 9.216, 23.404], [6.447, 2.816, 23.831], [6.449, 1.38, 22.306], [1.199, 3.967, 23.399], [8.198, 2.496, 22.017], [7.016, 5.064, 15.834], [2.951, 6.633, 22.301], [8.214, 5.002, 19.743], [4.708, 10.472, 21.818], [6.474, 6.328, 20.084], [2.951, 8.069, 23.826], [4.705, 5.224, 21.819], [4.7, 3.967, 23.401], [8.13, 3.552, 18.282], [8.33, 6.238, 18.117], [1.123, 10.426, 19.577], [8.201, 7.746, 22.015], [6.324, 7.944, 16.208], [9.852, 7.619, 16.41], [8.199, 5.22, 21.821], [3.184, 7.652, 18.556], [9.94, 7.803, 18.423], [3.154, 2.268, 18.095], [4.702, 7.748, 22.013], [9.948, 1.381, 22.304], [4.702, 6.248, 18.082], [10.007, 3.883, 20.006], [10.005, 9.19, 20.057], [6.382, 3.761, 20.067], [8.199, 10.471, 21.821], [6.445, 2.44, 18.548], [6.449, 5.257, 23.778], [1.222, 1.54, 18.284], [7.514, 3.331, 13.884], [2.816, 9.214, 19.769], [1.198, 10.472, 21.817], [10.036, 2.688, 18.309], [9.953, 8.069, 23.827], [4.574, 10.329, 19.79], [4.704, 9.217, 23.402], [1.198, 2.496, 22.01], [1.131, 5.138, 19.586], [2.788, 3.93, 19.373], [6.496, 0.907, 20.117], [9.904, 6.422, 20.138], [6.451, 6.631, 22.305], [4.7, 2.498, 22.011], [9.949, 6.632, 22.302], [6.45, 0.007, 23.78], [2.951, 0.01, 23.769], [8.088, 0.979, 17.946], [2.948, 2.819, 23.825], [3.062, 6.308, 20.211], [4.668, 4.933, 19.656], [3.016, 1.193, 20.095], [9.95, 2.819, 23.828], [0.747, 9.382, 17.903], [7.98, 8.777, 18.582], [7.147, 1.208, 12.029], [5.063, 3.666, 14.59], [1.291, 8.625, 15.787], [3.083, 1.81, 16.209], [8.407, 8.38, 14.347], [2.901, 3.01, 14.392], [4.85, 3.546, 18.047], [4.607, 6.278, 15.359], [1.208, 4.395, 14.272], [9.58, 2.154, 13.317], [0.504, 4.3, 17.733], [1.319, 6.786, 18.362], [9.436, 5.334, 16.099], [5.802, 2.89, 12.448], [4.837, 10.146, 15.851]]}, "structure_after_r2SCAN": {"cell_angstrom": [10.5, 10.5, 29.0], "elements": "Si Si Si O O O O O Si O O O O O O O O O Si O Si O O O Si O O O O O Si O Si O O Si Si O Si Si Si O O O Si O O O Si O O Si O Si Si O O O O O O O O Si O O O Si Si O Si Si Hf O O Hf Hf O Hf O O O O O O Hf O Hf O Hf Hf O O Hf Hf O O O O Hf O O Hf O O O O Hf Hf Hf O Hf O O O O O Hf O O O O O Hf O Hf Hf O Hf O O O Hf O Hf O O O O O Hf O O O O O O Ca O Ba Ca O Ba O Ba O O Ca Ca Ba", "tags": "1010001100100101101101001010101101011000111101100110110100011001010110001221222122211212222212121222111211211122111121211121212211112222212111211111111111111111", "positions_angstrom": [[4.991, 8.348, 11.242], [5.356, 6.507, 5.788], [5.578, 1.547, 9.085], [4.18, 5.397, 5.627], [1.628, 4.806, 5.555], [1.114, 8.47, 7.722], [4.938, 2.509, 10.213], [2.936, 8.536, 13.935], [8.049, 5.33, 6.0], [6.78, 2.412, 8.453], [8.413, 0.968, 15.096], [6.089, 2.103, 5.936], [2.906, 4.525, 7.851], [3.441, 2.907, 12.206], [0.042, 10.028, 5.923], [9.836, 3.094, 16.006], [4.567, 7.15, 12.306], [6.75, 5.894, 5.195], [2.763, 5.581, 9.072], [6.188, 9.24, 11.884], [1.043, 8.726, 6.13], [5.452, 7.911, 9.75], [2.514, 9.02, 5.571], [9.442, 9.755, 8.256], [0.825, 1.932, 9.346], [4.476, 9.098, 7.474], [10.47, 10.344, 12.778], [7.927, 3.803, 6.508], [2.41, 2.013, 9.776], [8.487, 1.21, 6.705], [0.185, 4.829, 10.277], [3.455, 4.634, 10.228], [0.017, 8.71, 8.88], [0.217, 4.798, 11.875], [3.513, 2.834, 5.914], [3.417, 3.017, 10.62], [8.513, 2.164, 16.12], [0.571, 7.324, 5.469], [4.574, 1.642, 6.287], [4.758, 7.742, 8.308], [7.039, 10.5, 11.195], [10.451, 1.214, 10.515], [6.219, 0.234, 9.772], [8.552, 9.916, 11.003], [0.358, 5.767, 5.908], [0.434, 3.462, 9.502], [0.55, 9.235, 10.305], [5.62, 6.753, 7.371], [9.351, 6.058, 8.434], [1.305, 5.876, 9.719], [9.165, 5.107, 9.714], [4.083, 9.208, 5.893], [3.459, 8.956, 11.275], [0.708, 5.94, 13.049], [9.804, 0.37, 7.127], [9.595, 7.45, 9.166], [4.896, 7.964, 5.169], [0.142, 5.61, 7.529], [4.504, 1.344, 7.892], [7.113, 3.125, 16.015], [9.972, 6.771, 13.588], [0.369, 1.413, 7.832], [4.37, 0.25, 5.47], [3.005, 7.901, 12.5], [9.456, 5.36, 5.173], [1.836, 6.836, 12.22], [3.315, 7.041, 8.474], [10.156, 10.253, 11.231], [6.948, 4.35, 14.789], [8.207, 6.273, 7.32], [3.06, 4.377, 6.228], [7.349, 2.369, 6.917], [6.939, 8.256, 17.863], [10.32, 6.149, 23.514], [6.824, 8.956, 23.57], [8.734, 11.197, 19.496], [1.574, 10.107, 23.138], [10.322, 0.899, 23.515], [8.571, 4.856, 23.143], [5.185, 1.87, 17.916], [1.572, 8.637, 21.748], [1.571, 6.113, 21.556], [3.321, 6.149, 23.51], [3.64, 9.254, 16.453], [5.557, 9.604, 18.609], [3.322, 2.274, 22.04], [10.212, 2.088, 19.779], [8.574, 10.106, 23.143], [6.819, 3.706, 23.57], [6.821, 2.27, 22.045], [1.572, 4.857, 23.138], [8.57, 3.386, 21.756], [7.415, 5.76, 15.36], [3.323, 7.523, 22.04], [8.583, 5.86, 19.484], [5.08, 11.362, 21.557], [6.837, 7.229, 19.831], [3.323, 8.959, 23.565], [5.078, 6.114, 21.558], [5.072, 4.857, 23.14], [8.515, 4.399, 18.018], [8.647, 7.067, 17.84], [1.472, 11.268, 19.314], [8.573, 8.636, 21.754], [6.647, 8.723, 15.976], [10.238, 8.341, 16.135], [8.571, 6.11, 21.56], [3.556, 8.556, 18.26], [10.29, 8.642, 18.143], [3.518, 3.144, 17.894], [5.075, 8.638, 21.752], [10.32, 2.271, 22.043], [5.059, 7.131, 17.829], [10.382, 4.763, 19.754], [10.369, 10.048, 19.807], [6.76, 4.662, 19.804], [8.571, 11.361, 21.56], [6.806, 3.326, 18.298], [6.822, 6.147, 23.517], [1.592, 2.389, 18.058], [7.783, 3.775, 13.533], [3.18, 10.11, 19.472], [1.57, 11.362, 21.556], [10.424, 3.541, 18.082], [10.325, 8.959, 23.566], [4.945, 11.221, 19.544], [5.076, 10.107, 23.141], [1.57, 3.386, 21.749], [1.513, 6.026, 19.329], [3.167, 4.812, 19.172], [6.86, 1.802, 19.876], [10.265, 7.302, 19.853], [6.824, 7.521, 22.044], [5.073, 3.388, 21.751], [10.321, 7.522, 22.042], [6.823, 0.897, 23.519], [3.324, 0.9, 23.509], [8.391, 1.804, 17.729], [3.32, 3.709, 23.564], [3.436, 7.214, 19.946], [5.025, 5.827, 19.41], [3.395, 2.078, 19.844], [10.322, 3.709, 23.567], [1.05, 10.243, 17.628], [8.356, 9.632, 18.318], [7.033, 1.282, 12.12], [5.389, 4.335, 14.274], [1.603, 9.427, 15.528], [3.437, 2.637, 16.02], [8.614, 8.905, 14.183], [3.177, 3.805, 14.239], [5.208, 4.438, 17.794], [4.945, 7.007, 15.173], [1.352, 5.036, 14.202], [9.862, 2.454, 13.233], [0.93, 5.125, 17.497], [1.703, 7.662, 18.09], [9.774, 6.009, 15.848], [6.002, 3.238, 12.272], [5.323, 11.052, 15.678]]}, "run_times": ["melt and quench of 2 cells with the learned potential PET-MAD, 64 runs (160 atoms): 1,966 to 6,242 s each on 4 vCPUs (AMD EPYC, Intel Xeon).", "r²SCAN relaxation, 128 runs (160 atoms): 118 to 1,112 s each on 16 vCPUs (AMD EPYC, Intel Xeon).", "HSE06 single point, 4 runs (160 atoms): 519 to 1,405 s each on 16 vCPUs (AMD EPYC, Intel Xeon)."]}